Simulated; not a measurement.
{"subject": "Diffusion of one In adatom on graphene", "series": ["Adatoms on graphene, in which the adatom changes", "In adatoms on free-standing monolayers, in which the monolayer changes"], "substrate": "The cell has C₅₀ and one adatom, in 12.27 × 12.27 Å at 60°, and is 15.5 Å high. The sheet is free-standing, with no atom held, and its unstrained r²SCAN+rVV10 lattice constant is 2.455 Å. The clean slab was relaxed in each semilocal method, also from one random shake, which found nothing lower by over 0.02 eV.", "method": {"r²SCAN+rVV10": "Plane-wave PAW in the DFT code, with a cutoff of 450 eV (the middle of a smooth one), 4 × 4 k-points centred on Γ, Gaussian smearing of 0.05 eV extrapolated to zero, and a dipole correction. Spin is collinear, with a free moment. Each site and saddle is converged to 0.03 eV/Å on DFT's own forces, and each saddle's DFT curvature along its path is negative or nearly zero, unless a doubt says otherwise. Forces had an SCF tolerance of 1e-6 eV an atom, which is looser than the default. Each energy had the default, and the program's search for lower electronic states.", "rev-vdW-DF2": "Converged in the same way at its own lattice constant (+0.4%), with a cutoff of 420 eV. Its points began at r²SCAN+rVV10's, and it had no search of its own for other sites or paths.", "PBEsol": "Converged in the same way at its own lattice constant (+0.2%), with a cutoff of 420 eV. Its points began at r²SCAN+rVV10's, and it had no search of its own for other sites or paths.", "search": "The learned potential PET-MAD-S v1.6.0 and then PET-OMAD-S v1.0.0, corrected to this case's 26 r²SCAN+rVV10 points, proposed the structures. From 4 unlike places it found 1 site and traced 1 path between sites. Exchange with the surface's atoms isn't covered. Every energy here is DFT's, but which sites a saddle joins, and the stability of each point in other directions, rest on that corrected potential.", "left_out": "The energies have no zero-point or thermal part, and no spin–orbit coupling. The cell is neutral, and the surface has no defects but those named."}, "known_errors": ["Against 87 measured barriers on flat faces, mostly of metals, r²SCAN+rVV10's median error is 26% (0.08 eV), more often too high than too low, which misses our mark of 20%. Between cases that share an adatom or a substrate and differ by over 0.1 eV, it has the right order in 169 of 186 pairs, with a mean error of 47% of the mean difference. The measurements have errors too, and those of different laboratories sometimes differ severalfold. Only 9 of them aren't on metals (Ge(001), Si(001), TiO2(110), graphene), and there the median error is 31% (0.09 eV), or 26% in PBEsol.", "Against 26 measured adsorption energies of metal atoms, nearly all on metals, r²SCAN+rVV10's median error is 26% (0.53 eV; always guessing the measured median gives 15%), and it binds too strongly in 21. That misses our mark of 10%.", "A harder search from other starts, begun on another potential, was made for 10 random cases of this sort. It changed 1 of 8 barriers by over 0.03 eV (+0.03 eV), and 1 more had a value in only one of the searches. Rearranged structures are only met by chance, and it met one over 0.1 eV below the usual search's lowest in none of those cases. In one its lowest site was 0.4 eV (15%) higher.", "In 5 random cases on sheets, a wider cell changed barriers by a mean of 0.01 eV (2% of their mean size) and at most 0.02 eV, and adsorption energies by a mean of 0.03 eV (1% of their mean size) and at most 0.08 eV. In 1 case the larger cell gave no barrier."], "meanings": "An adsorption energy is from the clean slab and the free atom, and is negative where the atom binds. A barrier for hopping is the highest saddle on the lowest route that was found from the adatom's lowest site to a copy of it, less that site's energy. A structure counts as rearranged, and not as a site, if an atom of the slab has left its place, or if the adatom lies over 2 Å below where it would touch the slab from above (by covalent radii).", "energies_eV": {"barrier for hopping, in the easiest direction": {"r²SCAN+rVV10": 0.084, "rev-vdW-DF2": 0.059, "PBEsol": 0.102}, "adsorption energy": {"r²SCAN+rVV10": -0.863, "rev-vdW-DF2": -0.9, "PBEsol": -0.958}}, "agreement_between_methods": ["The barrier for hopping spans 0.043 eV among these 3 methods, or 53% of their mean size.", "The adsorption energy spans 0.095 eV among these 3 methods, or 10% of their mean size.", "They agree on the sign of each energy that more than one of them gives."], "rates_per_second": {"about": "At 25, 100, 250 and 400 °C, for crossing one copy of that saddle from the site that its barrier counts from, by transition-state theory with no tunnelling or recrossing. The prefactors haven't been checked against measurements, and an error of 0.1 eV in a barrier changes a rate 49-fold at 25 °C and 5.6-fold at 400 °C.", "hopping, in the easiest direction": {"prefactor": "6.2e12, 7.8e12, 1.1e13, 1.4e13 (assumed to be kT/h, so these rates may be tenfold off or more)", "note": "The barrier is under 3 kT from 25 °C in rev-vdW-DF2, and from 100 °C in r²SCAN+rVV10, and from 250 °C in PBEsol. The motion is then no longer by separate hops, and the rate is only a scale.", "r²SCAN+rVV10": "2.4e11, 5.7e11, 1.7e12, 3.3e12", "rev-vdW-DF2": "6.3e11, 1.2e12, 2.9e12, 5.1e12", "PBEsol": "1.2e11, 3.3e11, 1.1e12, 2.4e12", "fastest_over_slowest": "5.3, 3.8, 2.6, 2.1"}}, "routes_in_r²SCAN+rVV10": {"barrier for hopping, in the easiest direction": "Routes of this height span the whole plane. On the corrected potential one of them has 1 move, of 2.5 Å, and advances by (2.5, 0.0) Å."}, "sites_and_saddles_in_r²SCAN+rVV10": {"lowest site": {"place": "a hexagon's centre", "nearest_neighbours_A": "2 C at 2.78, 4 C at 2.79", "height_over_the_clean_slab's_outermost_atom_A": 2.39, "most_displaced_atom_of_the_slab": "C, by 0.01 Å", "adatom's_Bader_charge_e": 0.69, "adatom's_Hirshfeld_moment_muB": 0.0, "change_in_the_work_function_eV": -1.66, "atoms_around_the_adatom_A": "In 0.00 0.00 0.00; C 0.00 -1.42 -2.40; C 1.23 -0.70 -2.40; C -1.24 -0.70 -2.39; C 1.23 0.72 -2.39; C -1.24 0.72 -2.39; C 0.00 1.43 -2.39; C 0.00 -2.84 -2.40; C 2.46 -1.41 -2.40; C -2.46 -1.41 -2.40; C 2.46 1.43 -2.39; C -2.46 1.43 -2.39; C 0.00 2.85 -2.39"}, "saddle of the hop": {"energy_over_the_lowest_site_eV": 0.084, "place": "0.3 Å from a bond's middle", "nearest_neighbours_A": "1 C at 2.59, 1 C at 2.72, 1 C at 3.03, 1 C at 3.05", "height_over_the_clean_slab's_outermost_atom_A": 2.52, "most_displaced_atom_of_the_slab": "C, by 0.03 Å", "adatom's_Bader_charge_e": 0.61, "adatom's_Hirshfeld_moment_muB": 0.16, "cell's_moment_muB": 0.25, "change_in_the_work_function_eV": -1.47, "adatom's_rough_share_of_the_motion_along_the_path": 0.95, "atoms_around_the_adatom_A": "In 0.00 0.00 0.00; C -0.39 -0.21 -2.55; C 0.84 0.51 -2.53; C -0.39 -1.63 -2.53; C -1.62 0.51 -2.53; C 2.07 -0.21 -2.52; C 0.84 1.93 -2.52; C 0.84 -2.34 -2.52; C -1.62 1.93 -2.53; C 2.07 -1.63 -2.52; C -0.39 2.63 -2.53; C -1.62 -2.34 -2.52; C -2.85 -0.21 -2.52; C -2.85 -1.63 -2.52; C 3.30 0.50 -2.51; C 2.07 2.63 -2.51"}}, "clean_surface": {"work_function_eV": {"r²SCAN+rVV10": 4.27, "rev-vdW-DF2": 4.4, "PBEsol": 4.31}}, "free_atom": {"moment_muB": {"r²SCAN+rVV10": 1.0, "rev-vdW-DF2": 1.0, "PBEsol": 1.0}}, "run_times": ["r²SCAN+rVV10 scan of a sheet's lattice constant in the DFT code (2 atoms): 6 s on 8 vCPUs (AMD EPYC).", "r²SCAN+rVV10 relaxation of a clean slab (50 atoms): 67 s on 16 vCPUs (AMD EPYC).", "search for sites and paths on the learned potential PET-MAD-S v1.6.0 (51 atoms): 45 s on 8 vCPUs (Intel Xeon).", "r²SCAN+rVV10 single points that steer the search in the DFT code, 2 runs (51 atoms): 79 to 108 s each on 16 vCPUs (Intel Xeon).", "search for sites and paths on the learned potential PET-OMAD-S v1.0.0, corrected to the DFT points so far, 3 runs (51 atoms): 91 to 133 s each on 8 vCPUs (AMD EPYC, Intel Xeon).", "r²SCAN+rVV10 points that settle a minimum, and its search for lower states, in the DFT code, 2 runs (51 atoms): 127 to 197 s each on 16 vCPUs (AMD EPYC, AMD EPYC 9755).", "r²SCAN+rVV10 points that settle a saddle, and its search for lower states, in the DFT code, 2 runs (51 atoms): 468 to 8,971 s each on 16 vCPUs (Intel Xeon).", "r²SCAN+rVV10 single point of a clean slab, with the search for lower states, in the DFT code (50 atoms): 53 s on 16 vCPUs (AMD EPYC).", "r²SCAN+rVV10 states of a free atom in the DFT code (1 atoms): 169 s on 8 vCPUs (AMD EPYC).", "r²SCAN+rVV10 single points for the adatom's vibrations in the DFT code, 2 runs (51 atoms): 96 to 291 s each on 16 vCPUs (Intel Xeon, Intel Xeon 6975P-C).", "rev-vdW-DF2 scan of a sheet's lattice constant in the DFT code (2 atoms): 8 s on 8 vCPUs (AMD EPYC).", "rev-vdW-DF2 relaxation of a clean slab, 2 runs (50 atoms): 6 to 47 s each on 16 vCPUs (AMD EPYC).", "rev-vdW-DF2 single point of a clean slab, with the search for lower states, in the DFT code (50 atoms): 43 s on 16 vCPUs (AMD EPYC).", "rev-vdW-DF2 states of a free atom in the DFT code (1 atoms): 131 s on 8 vCPUs (AMD EPYC).", "rev-vdW-DF2 points that settle a minimum, and its search for lower states, in the DFT code (51 atoms): 98 s on 16 vCPUs (Intel Xeon).", "rev-vdW-DF2 points that settle a saddle, and its search for lower states, in the DFT code (51 atoms): 193 s on 16 vCPUs (AMD EPYC).", "PBEsol scan of a sheet's lattice constant in the DFT code (2 atoms): 5 s on 8 vCPUs (AMD EPYC).", "PBEsol relaxation of a clean slab, 2 runs (50 atoms): 5 to 38 s each on 16 vCPUs (AMD EPYC).", "PBEsol single point of a clean slab, with the search for lower states, in the DFT code (50 atoms): 46 s on 16 vCPUs (AMD EPYC).", "PBEsol states of a free atom in the DFT code (1 atoms): 49 s on 8 vCPUs (AMD EPYC).", "PBEsol points that settle a minimum, and its search for lower states, in the DFT code (51 atoms): 87 s on 16 vCPUs (Intel Xeon 6975P-C).", "PBEsol points that settle a saddle, and its search for lower states, in the DFT code (51 atoms): 221 s on 16 vCPUs (Intel Xeon)."]}